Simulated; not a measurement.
{"formula": "CrSiO3", "space_group": "C2/c", "property": "orbital make-up of the electronic states", "method": {"name": "r²SCAN+U (U = 1 eV on Cr), with Löwdin's projections of the states", "program": "our DFT code", "known_error": "In our tests on eleven compounds of Cr to Ni, VASP's U, which acts on other orbitals than our DFT code's, gave the d states 1 to 9 points more of the valence edge, in one made the lowest empty state another band's, and moved the d states' centre up by up to 0.4 eV and the anion's p down by up to 0.6 in the five where those were compared, while another choice of orbitals often changes a share by 10 to 60% of itself."}, "notes": ["Our DFT code projects the states on free atoms' orbitals, made orthogonal by Löwdin's method, and our own script averages over energy, so counts and shares are approximate.", "A shell's centre is the mean energy of the middle 80% of its filled states, over all its element's atoms, and its marks are the means around their 10% and 90% points. Its count includes its share of the bonds, so a formally empty shell has one too.", "Energies are from the valence-band top, and states are counted down to −12 eV. A shell may have gaps between its marks, so its centre is a mean and needn't be a level. Weight in a distant band can pull a mark far out, and the centre too.", "The U lowers the filled states of the shell that it acts on and raises the empty ones, so these figures depend on its size.", "The shares of the highest filled and the lowest empty state are means over any states that are degenerate with them. Those within 0.3 eV can differ, since a flatter band nearby can outweigh that state.", "The rest of the states lies in shells that aren't named, such as most elements' outer s, or in no orbital, as between the atoms. Most metals' empty p shells aren't projected on, so their neighbours' counts and shares take in part of that weight.", "The remaining notes are on the crystal's structure and ground state.", "In our tests on oxides, the gap in r²SCAN with a U missed measured ones by 0.5 eV on average, and was about as often too wide as too narrow.", "r²SCAN+U can choose the wrong magnetic order, or give one to a crystal that really has none."], "caution": "Some of these results are doubtful; see the notes after them.", "structure": {"cell": {"a": 10.095, "b": 9.217, "c": 5.317, "beta": 111.39}, "sites": [["Cr", "4e", 0, 0.0999, 0.25], ["Cr", "4e", 0, 0.7347, 0.25], ["Si", "8f", 0.2073, 0.4114, 0.2266], ["O", "8f", 0.1202, 0.0955, 0.6495], ["O", "8f", 0.1281, 0.2583, 0.1413], ["O", "8f", 0.1523, 0.4959, 0.4418]], "relaxed_in": "r²SCAN+U (U = 1 eV on Cr)", "starting_structure": "a calculated one from the Open Quantum Materials Database"}, "values": {"filled_shells": {"Cr 3d": {"electrons_per_atom": 4.4, "centre_eV": -2.31, "lower_mark_eV": -6.4, "upper_mark_eV": -0.6}, "Si 3p": {"electrons_per_atom": 0.9, "centre_eV": -7.98, "lower_mark_eV": -10.2, "upper_mark_eV": -5.3}, "O 2p": {"electrons_per_atom": 5.1, "centre_eV": -6.26, "lower_mark_eV": -9.3, "upper_mark_eV": -4.3}}, "shares_within_0.3_eV_of_the_valence_band_top_percent": {"Cr 3d": 78, "O 2p": 15, "Si 3p": 1, "the rest": 6}, "shares_within_0.3_eV_of_the_conduction_band_bottom_percent": {"Cr 3d": 65, "O 2p": 13, "Si 3p": 3, "the rest": 20}, "shares_of_the_highest_filled_state_percent": {"Cr 3d": 77, "O 2p": 18, "Si 3p": 1, "the rest": 5}, "shares_of_the_lowest_empty_state_percent": {"Cr 3d": 67, "O 2p": 9, "Si 3p": 5, "the rest": 20}}, "ground_state": {"method": "r²SCAN+U", "program": "our DFT code", "energy_above_hull_meV_per_atom": 110, "magnetic_order": "antiferromagnetic"}, "notes_on_the_results": {"notes": ["What a shell has below the lowest energy that is counted, as in the 2s bands of N, O and F, is left out, so its count can be short. That limit may run through a band here, so the marks and centres of Si 3p may depend on it.", "The remaining notes are on the crystal's structure and ground state.", "The lowest calculated mixture of competing phases rests on the fitted energy of Cr, with which that metal's compounds are usually off by 0.1 eV for each of its atoms, and seldom by over 0.3. Alloys and other metal-rich compounds of Cr are left out in r²SCAN+U, and one of them might lower the mixture.", "The electrons with a U may settle in several states, and this is the lowest that a search found in this cell."]}, "run_times": {"this_property": ["Our DFT code, r²SCAN+U single point with density of states (20 atoms, 150 k-points, 891-point k-mesh for the density of states, spin-polarised): 2.0 min on 16 vCPUs (AMD EPYC)."]}}